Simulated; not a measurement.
{"formula": "Mg12InSn3", "space_group": "P4/mmm", "property": "orbital make-up of the electronic states", "method": {"name": "r²SCAN, with Löwdin's projections of the states", "program": "our DFT code", "known_error": "In our tests on 61 crystals, our DFT code and VASP agreed within 0.05 eV on a centre and 1 point on a share nine times in ten, but another choice of orbitals often changes a share by 10 to 60% of itself, and typically moves a centre by 0.1 eV, or by 0.3 for an early metal's d and 0.7 for a metal's p."}, "notes": ["Our DFT code projects the states on free atoms' orbitals, made orthogonal by Löwdin's method, and our own script averages over energy, so counts and shares are approximate.", "A shell's centre is the mean energy of the middle 80% of its filled states, over all its element's atoms, and its marks are the means around their 10% and 90% points. Its count includes its share of the bonds, so a formally empty shell has one too.", "Energies are from the Fermi level, and states are counted down to −17 eV. A shell may have gaps between its marks, so its centre is a mean and needn't be a level. Weight in a distant band can pull a mark far out, and the centre too.", "Densities of states are of both spins, and are converged to about 5%, except beside narrow peaks and in dips. Those at the Fermi level are averaged over about 0.1 eV, so beside a steep edge they take in its tail.", "These states are calculated without spin–orbit coupling, which would split In 5p and Sn 5p."], "caution": "Some of these results are doubtful; see the notes after them.", "structure": {"cell": {"a": 4.451, "c": 17.875}, "sites": [["Mg", "1a", 0, 0, 0], ["Mg", "1b", 0, 0, 0.5], ["Mg", "2g", 0, 0, 0.2504], ["Mg", "4i", 0, 0.5, 0.1246], ["Mg", "4i", 0, 0.5, 0.3752], ["In", "1c", 0.5, 0.5, 0], ["Sn", "1d", 0.5, 0.5, 0.5], ["Sn", "2h", 0.5, 0.5, 0.25]], "relaxed_in": "r²SCAN", "starting_structure": "a calculated one from the Alexandria database"}, "values": {"filled_shells": {"In 5s": {"electrons_per_atom": 1.7, "centre_eV": -5.59, "lower_mark_eV": -7.6, "upper_mark_eV": -2.0}, "In 5p": {"electrons_per_atom": 3.6, "centre_eV": -2.44, "lower_mark_eV": -5.2, "upper_mark_eV": -0.4}, "Sn 5s": {"electrons_per_atom": 1.8, "centre_eV": -7.49, "lower_mark_eV": -9.0, "upper_mark_eV": -3.2}, "Sn 5p": {"electrons_per_atom": 4.2, "centre_eV": -2.73, "lower_mark_eV": -5.1, "upper_mark_eV": -0.7}}, "states_at_the_fermi_level_per_eV_per_atom": 0.38, "mean_states_per_eV_per_atom_in_ranges_from_the_fermi_level": {"−1.5 to 0 eV": 0.37, "−0.3 to 0 eV": 0.37, "0 to 0.3 eV": 0.32, "0 to 1.5 eV": 0.34}, "shares_at_the_fermi_level_percent": {"Sn 5p": 24, "In 5p": 12, "Sn 5s": 2, "In 5s": 1, "the rest": 61}, "states_at_the_fermi_level_per_eV_per_atom_of_its_element": {"In 5s": 0.061, "In 5p": 0.75, "Sn 5s": 0.035, "Sn 5p": 0.49}}, "ground_state": {"method": "r²SCAN", "program": "our DFT code", "energy_above_hull_meV_per_atom": 40, "magnetic_order": "none"}, "notes_on_the_results": {"notes": ["Within 1.5 eV of the Fermi level the density of states, per eV and atom and averaged over about 0.1 eV, is highest (0.50) at the upper end of that range. Within 1.5 eV of the Fermi level it is lowest (0.23) at +0.90 eV.", "The rest of the states lies in shells that aren't named, such as most elements' outer s, or in no orbital, as between the atoms. At the Fermi level it is so large that the named shells are a poor description. Most metals' empty p shells aren't projected on, so their neighbours' counts and shares take in part of that weight."]}, "run_times": {"this_property": ["Our DFT code, r²SCAN single point with density of states (16 atoms, 192 k-points, 900-point k-mesh for the density of states): 26 s on 16 vCPUs (AMD EPYC)."]}}